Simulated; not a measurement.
{"formula": "Ba2ZnAl2", "space_group": "Immm", "property": "magnetic ground state among collinear orders", "method": {"name": "r²SCAN", "program": "dft", "known_error": "On metals with no moment on V to Ni or in an f shell in our tests, it told rightly whether a magnet has a net moment or is an antiferromagnet in 4 of 7, gave moments to 7 of 18 that have no magnetic order, and made weak magnets' moments several times too large. Its competing phases and elements may have used any of our builds. Put on one zero, their energies agreed within 0.13 meV per atom in nine of ten, but about one magnetic run in fifty ended in another state."}, "notes": ["The moments are spins alone, and a site's is that within a sphere whose radius is about 0.4 of its atom's shortest bond.", "The polarisation is averaged over about 0.1 eV."], "caution": "Some of these results are doubtful; see the notes after them.", "structure": {"cell": {"a": 4.341, "b": 7.146, "c": 10.434}, "sites": [["Ba", "4i", 0, 0, 0.3218], ["Zn", "2b", 0, 0.5, 0.5], ["Al", "4g", 0, 0.1877, 0]], "relaxed_in": "r²SCAN", "starting_structure": "a calculated one from the Alexandria database"}, "values": {"magnetic_order": "ferromagnetic", "kind_of_order_is_decided_in_this_method": false, "net_moment_μB_per_formula_unit": 0.73, "magnetisation_T": 0.052, "site_moments_μB": {"Ba": 0.08, "Al": 0.04}, "spin_polarisation_at_fermi_level_percent": 5, "list_of_orders": [{"order": "parallel spins", "energy_meV_per_magnetic_atom": 0}, {"order": "no moments", "energy_meV_per_magnetic_atom": 5.0}]}, "ground_state": {"method": "r²SCAN", "program": "dft", "energy_above_hull_meV_per_atom": 61}, "notes_on_the_results": {"notes": ["By their coarse meshes of k-points, the list's energies can be several meV off.", "In a separate calculation of its elastic constants at 0 K, a strain lowered the structure's energy, so it came out mechanically unstable. These values are for it undistorted.", "The magnetic order is undecided, since a rougher run with opposed spins, which are slight within the atomic spheres, ended near or below parallel spins and wasn't followed up. The values are for the lowest of the other states. DFT often gives a metal weak moments that the real one lacks, so this one's may not be real.", "No state is clearly lower than this one, of those found from seven collinear starts. The list's distances and energies, per Ba or Al atom, are from rougher runs with fewer k-points, on the structure relaxed from parallel spins. With the full k-points, and relaxed only where that promised a gain, the best other state lies 4.5 meV per Ba or Al atom higher. One rougher run, whose opposed spins are slight within the atomic spheres, ended 0.7 meV per Ba or Al atom below parallel spins, and isn't counted among the other states. So parallel spins may lead by less or not at all."]}}